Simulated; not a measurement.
{"formula": "Ba7SeS5", "space_group": "Cmcm", "property": "relaxed structure and formation energy", "method": {"name": "r²SCAN+rVV10", "program": "dft"}, "notes": ["A learned potential took the relaxation's first steps, and DFT finished it. No distortion of lower symmetry was looked for, except any that an order of spins or orbitals brings, so the crystal may be unstable against one.", "The states at the Fermi level are averaged over about 0.1 eV.", "A label such as Ba1 counts that element's sites, in the structure's order.", "The formation energy is relative to bcc Ba, trigonal Se and orthorhombic S₈.", "Our list of phases has no other structure of this formula, so none was compared."], "values": {"formation_energy_eV_per_atom": -2.202, "energy_above_hull_meV_per_atom": 50, "cohesive_energy_eV_per_atom": 4.79, "band_gap_eV": 0.0, "states_at_fermi_level_per_eV_per_atom": 0.27, "unenhanced_sommerfeld_coefficient_mJ_per_K2_per_mol_of_atoms": 0.65, "density_g_per_cm3": 4.46, "volume_Å3_per_atom": 34.4, "magnetic_order": "antiferromagnetic", "kind_of_order_is_decided_in_this_method": true, "net_moment_μB_per_formula_unit": 0.0, "dimensions_of_bonding": 3, "is_polar": false, "nearest_neighbours_Å": {"Ba–S": 3.07, "Ba–Se": 3.34}, "neighbours": {"Ba1": "2 S at 3.11 Å and 2 Se at 3.34 Å [BaS₂Se₂, with angles of 85, 108 and 131°]", "Ba2": "5 S (1 at 3.09, 2 at 3.16 and 2 at 3.17 Å) [BaS₅ square pyramid]", "Ba3": "3 S (1 at 3.07 and 2 at 3.13 Å) and 2 Se at 3.44 Å [BaS₃Se₂ square pyramid]", "Ba4": "6 S (2 at 3.18 and 4 at 3.20 Å) [BaS₆ octahedron]", "Se": "6 Ba (2 at 3.34 and 4 at 3.44 Å)", "S1, S2 and S3": "6 Ba at 3.07 to 3.20 Å"}, "shortest_distances_of_other_pairs_Å": {"Ba–Ba": 3.93}, "lowest_mixture_of_other_formulas": [{"formula": "BaS", "space_group": "Fm-3m", "share_of_atoms": 0.769, "formation_energy_eV_per_atom": -2.448, "structure_is_from": "the Materials Project"}, {"formula": "BaSe", "space_group": "Fm-3m", "share_of_atoms": 0.154, "formation_energy_eV_per_atom": -2.395, "structure_is_from": "the Materials Project"}, {"formula": "Ba", "share_of_atoms": 0.077}], "energy_above_that_mixture_meV_per_atom": 50}, "structure": {"cell": {"a": 4.511, "b": 14.859, "c": 26.689}, "sites": [["Ba", "4c", 0, 0.4589, 0.25], ["Ba", "8f", 0, 0.088, 0.605], ["Ba", "8f", 0, 0.1794, 0.1763], ["Ba", "8f", 0, 0.3627, 0.5351], ["Se", "4c", 0, 0.7932, 0.25], ["S", "4a", 0, 0, 0], ["S", "8f", 0, 0.2736, 0.0741], ["S", "8f", 0, 0.4548, 0.6436]], "relaxed_in": "r²SCAN+rVV10", "before_relaxation": {"source": "a calculated one from the Alexandria database", "space_group": "Cmcm", "cell": {"a": 4.552, "b": 15.037, "c": 27.078}, "sites": [["Ba", "4c", 0, 0.4573, 0.25], ["Ba", "8f", 0, 0.0877, 0.6037], ["Ba", "8f", 0, 0.1781, 0.1755], ["Ba", "8f", 0, 0.3626, 0.5352], ["Se", "4c", 0, 0.7911, 0.25], ["S", "4a", 0, 0, 0], ["S", "8f", 0, 0.2734, 0.0739], ["S", "8f", 0, 0.4562, 0.6438]]}}, "notes_on_the_results": {"notes": ["The hull is built from a list of measured and predicted phases of these elements, in the same method. Most of those were relaxed by a learned potential and then loosely by DFT, which in a few left the potential's cell as it was. Unlike the crystal, the competing phases and elements weren't searched for opposed orders of spins that no one atom holds, which could lower some of them.", "Through its 0 to 2 Se and 2 to 6 S, each Ba shares edges with 2 to 12 Ba, and corners with 6 to 16 Ba (Ba–S/Se–Ba 85 to 180°).", "Each spin is spread over several atoms or lies between them. The spin density's absolute value adds up to 0.88 μB per formula unit, and the moments within atomic spheres, without their signs, to 0.09. The state that counts as parallel spins has a net moment of 0.95 μB per formula unit. DFT often gives a metal weak moments that the real one lacks, so this one's may not be real."], "on_the_method": {"known_error": "On compounds with a large volume per atom in our tests, it missed measured formation enthalpies by 0.06 eV per atom and volumes by 1.7% on average. Its competing phases and elements may have used any of our builds. Put on one zero, their energies agreed within 0.13 meV per atom in nine of ten, but about one magnetic run in fifty ended in another state."}}, "run_times": {"relaxation_and_ground_state": ["The learned potential PET-MAD, first guess at the structure, which DFT may not use (26 atoms): 12 s on 4 vCPUs (AMD EPYC).", "r²SCAN+rVV10 single point, 10 runs: from 13 s (26 atoms, 40 k-points, light settings) to 1.9 min (52 atoms, 24 k-points, spin-polarised, light settings) on 16 vCPUs, summing to 6.6 min.", "r²SCAN+rVV10 relaxation, 2 runs (26 atoms, 48 k-points): 19 s (6 steps) and 34 s (spin-polarised, 5 steps) on 16 vCPUs (AMD EPYC).", "r²SCAN+rVV10 single point, 14 runs (spin-polarised, light settings): from 54 s to 3.5 min (both of those: 26 atoms, 20 k-points) on 4 vCPUs (Intel Xeon), summing to 26 min.", "r²SCAN+rVV10 single point, 13 runs (52 atoms, spin-polarised): from 21 s (10 k-points, light settings) to 5.6 min (54 k-points) on 16 vCPUs (Intel Xeon), summing to 27 min.", "r²SCAN+rVV10 single point with band energies (52 atoms, 48 k-points, bands at 72 k-points, spin-polarised): 6.6 min on 16 vCPUs (Intel Xeon).", "Together these used 13 vCPU-hours."]}}